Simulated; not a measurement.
{"formula": "AuSbTe", "space_group": "P3m1", "property": "Mössbauer parameters", "of": {"nucleus": "197Au"}, "method": {"name": "r²SCAN+rVV10", "program": "dft", "known_error": "Those of linear gold(I) were 11 to 38% too small, and those of square-planar gold(III) up to 1.9 mm/s off, most of all where the measured one is near zero."}, "notes": ["Spin–orbit coupling is left out, which can move the gradients at and beside Au, Sb and Te. In our tests it moved some heavy elements' by next to nothing, and Bi's in Bi₂Se₃ by over half.", "The line was fitted to shifts from −1.47 to +2.45 mm/s, so one outside that range may be further off."], "structure": {"cell": {"a": 4.128, "c": 5.131}, "sites": [["Au", "1a", 0, 0, 0], ["Sb", "1b", "1/3", "2/3", 0.2816], ["Te", "1c", "2/3", "1/3", 0.6923]], "relaxed_in": "r²SCAN+rVV10", "starting_structure": "a calculated one from the Alexandria database"}, "values": {"sites": {"Au": {"isomer_shift_mm_per_s": null, "quadrupole_splitting_mm_per_s": 0.13, "Vzz_1e21_V_per_m2": 1.25, "asymmetry": 0, "Vzz_axis": "along c"}}}, "ground_state": {"method": "r²SCAN+rVV10", "program": "dft", "energy_above_hull_meV_per_atom": 35, "magnetic_order": "none"}, "notes_on_the_results": {"notes": ["The parameters are for atoms at rest. Velocities are for the γ ray of 77.3 keV. The splitting has the sign of eQVzz, for the ground level's tabulated quadrupole moment Q of +547 mb (Stone, IAEA, INDC(NDS)-0833, 2021).", "At Au the isomer shift comes out as +2.77 mm/s.", "By Löwdin's projections in the DFT code, Au's d orbitals hold 9.59 electrons, and dxy + dx²−y² − (dxz + dyz)/2 − dz² is −0.01, with z along the axis of Vzz. These counts move charge from anions to cations, so they compare only between sites with like neighbours, and to about 0.03 electron. A positive imbalance makes Vzz more positive, but uneven p orbitals, which aren't counted, often outweigh it.", "The isomer shift is against a source in Pt, from the density at the nucleus by a straight line that is fitted to the measured shifts of 12 sites. It misses those by nearly a fifth of their range, so the shift isn't given as a value.", "The remaining notes are on the crystal's structure and ground state.", "The crystal lies 35 meV per atom above another structure of this formula, one from OQMD in space group C2/c."]}, "run_times": {"this_property": ["r²SCAN+rVV10 single point with electric field gradients (3 atoms, 13,122 k-points): 2.7 min on 4 vCPUs (Intel Xeon).", "r²SCAN+rVV10 single point with electric field gradients on a coarser k-mesh as a check (3 atoms, 6,174 k-points): 76 s on 4 vCPUs (Intel Xeon).", "r²SCAN+rVV10 single point (3 atoms, 3,328 k-points): 53 s on 4 vCPUs (Intel Xeon).", "Together these used 19 vCPU-minutes."]}}